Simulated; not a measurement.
{"formula": "RbPt2Se3", "space_group": "R-3m", "property": "Bader charges", "method": {"name": "r²SCAN+rVV10, with Bader's analysis of the density", "program": "our DFT code", "known_error": "In our tests on over 100 crystals, our DFT code's and VASP's mean charges of an element differed by 0.01 e in the median, and by about 0.3 e at most, in perchlorates, where our DFT code's match a calculation with all the electrons."}, "notes": ["Sites are numbered by element in the order of the structure's list, and are given only where an element's atoms differ by 0.05 e or more.", "A Bader charge is not an oxidation state: in a salt it's usually smaller, and in an alloy it also counts how the atoms share the space.", "Our own script averages the atoms' charges, and gives any maximum of the density on a bond between two like atoms of a non-metal or metalloid to those atoms.", "The values leave out spin–orbit coupling.", "The remaining notes are on the crystal's structure and ground state.", "The gap in r²SCAN+rVV10 is typically 20 to 30% too narrow, by our tests.", "With spin–orbit coupling a gap in r²SCAN+rVV10 is usually too narrow, so it needn't be nearer the real one than the gap without."], "structure": {"cell": {"a": 7.387, "c": 19.98}, "sites": [["Rb", "6c", 0, 0, 0.1999], ["Pt", "3a", 0, 0, 0], ["Pt", "9e", 0.5, 0, 0], ["Se", "18h", 0.1626, 0.8374, 0.6038]], "relaxed_in": "r²SCAN+rVV10", "starting_structure": "a calculated one from the Materials Project"}, "values": {"mean_charges_e": {"Rb": 0.81, "Pt": 0.0, "Se": -0.27}, "charges_of_unlike_sites_e": {"Pt1": 0.15, "Pt2": -0.05}, "mean_basin_volumes_Å3": {"Rb": 28.2, "Pt": 21.3, "Se": 28.8}}, "ground_state": {"method": "r²SCAN+rVV10", "program": "our DFT code", "energy_above_hull_meV_per_atom": 0, "magnetic_order": "none"}, "run_times": {"this_property": ["Our DFT code, r²SCAN+rVV10 single point with Bader charges (12 atoms, 5×5×5 k-mesh): 27 s on 4 vCPUs (AMD EPYC)."]}}